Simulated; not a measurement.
{"defect": "Al in place of Ga", "place": "6.3 Å into the amorphous InGaZnO₄ from interface 1, amorphous InGaZnO₄ under amorphous Al₂O₃", "stack": "amorphous Al₂O₃ on amorphous InGaZnO₄", "series": ["Al on the Ga site of amorphous InGaZnO₄ in a stack of amorphous Al₂O₃ on amorphous InGaZnO₄, by its depth at interface 1, amorphous InGaZnO₄ under amorphous Al₂O₃"], "model": "The clean cell has 270 atoms and is 11.0 × 11.0 Å in the plane. It repeats 14 Å of amorphous InGaZnO₄ and 11 Å of amorphous Al₂O₃, with no vacuum. The periodic stack has 14 Å of amorphous InGaZnO₄ and 11 Å of amorphous Al₂O₃, with two abrupt interfaces and no hydrogen. Both glasses were melted and quenched together, with walls to keep their cations from mixing, on the learned potential NEP89, and then annealed on the learned potential PET-MAD, while a restraint kept the layers from polarising along the normal. This one was chosen from 8 that r²SCAN relaxed, by their energies, gaps, built-in fields and odd coordinations. r²SCAN aged it by keeping whichever of 630 local disturbances lowered it, and relaxed its atoms and its period at a fixed area. The disorder of so small a cell leaves a built-in field of about 0.4 V/nm in the amorphous InGaZnO₄, in r²SCAN. It is one model of many possible local structures.", "method": "Plane-wave PAW DFT in our DFT code, with waves that fade out about a cutoff of 510 eV and end at 561, the one k-point (¼, ¼, ¼) and 0.01 eV of Gaussian smearing. The meta-GGA r²SCAN and the screened hybrid HSE06 each relaxed all the atoms, at a fixed lattice. The learned potential PET-MAD, which knows no charge, relaxed 54 starts near this site and proposed 16 forms. Rough neutral single points, and then the relaxed states' orbitals, suggested which charges could be stable with the Fermi level between about 0.0 and 2.9 eV on HSE06's scale below. No charge past ±4 was tried, nor past ±2 in a cell that differs from the clean one only by an O atom or an added H. r²SCAN relaxed the likeliest forms, and some that were built by rule, with the charge 0 or −1. In each charge that it held, it also relaxed any new form among the lowest two that another learned potential found from those forms and 32 or more distortions. That search had two rounds, whose starts and forms are counted together, repeats included. The second had more and other distortions, and handed up to twice as many forms to r²SCAN. HSE06 relaxed the lowest of them and further starts, with the charge 0 or −1. Each charge's lowest state was then solved again, in every functional, with a free spin and a search for lower electronic states. A charge counts only if it stays at the defect. Its periodic images are removed by this study's own solution of Komsa and Pasquarello's model, with a Gaussian charge and a fitted dipole between layers of calculated permittivity, lined up at the far atoms. As a check, HSE06 relaxed each state again in a cell of twice the area, without that search. A layer's band edges are calculated apart, in the same functional on a k-mesh, and lined up by the potential at its inner atoms. They are the bulk material's, and lack a thin layer's confinement, though a monolayer's are those of the lone sheet. A crystal's have r²SCAN's shift from spin–orbit coupling, which nothing else has, and a glass's lie in the tails of its bands. No energy has vibrations or temperature.", "known_errors": "Against 10 measured levels of dangling bonds at Si and SiC under SiO₂, HSE06 was 0.58 eV off on average (28% of the gap). That failed our check, as it did no better between like cases than predicting no change. On Si its +1/0 levels were on average 0.31 eV too low (28%), and its 0/−1 levels 0.13 eV too high (12%). On SiC those of a C adatom over a second-layer C, which may not be the measured centre, were 2.01 eV too high (62%). Against 46 measured levels of main-group defects in bulk crystals, placed in the middle of such stacks' channels, HSE06 gave a value for 43, and was 0.13 eV off on average (7% of the gap). That missed our marks, but beat predicting no change between like cases. Against 24 measured levels of transition metals placed likewise, HSE06 was 0.18 eV off on average (13% of the gap). That passed our check. Against 9 measured levels in insulators, which are less surely assigned, HSE06 gave a value for 7, and was 0.54 eV off on average (8% of the insulator's calculated gap), mostly too low. That missed our marks, but beat predicting no change between like cases. Against 36 measured valence offsets at insulators, HSE06 was 0.73 eV off on average (36% of their size), mostly too low. That missed our marks, but beat predicting no change between like cases. HSE06's isotropic hyperfine couplings were a median of 22% from 9 measured ones. That missed our marks, but beat predicting no change between like cases. This stack's HSE06 barrier for holes from amorphous InGaZnO₄ into amorphous Al₂O₃, as a mean over its interfaces, is 1.21 eV (127%) under one laboratory's measurement, and has the opposite sign, so which side's band edge is the higher is probably wrong here. A 4×4 k-mesh moved r²SCAN's formation energies of seven defects by up to 0.03 eV (about 1%) in a stack on Si that is 12 Å wide, and a Si vacancy's by 0.18 eV (about 5%) in one of 11 Å. The search for forms had one round unless the method says two, and it can miss a lower one, above all in a glass. After one round, a harder search put some charge over 0.1 eV lower in r²SCAN in 18 of 70 random defects, by 0.55 eV on average (19% of those formation energies) and up to 1.3. After two, a third round did so in 8 of 50 others, by 0.47 eV on average (23% of those formation energies) and up to 1.0. A state with fewer than two unpaired electrons had our DFT code's light search for lower electronic states, and its standard one lowered none of 180 such states. In 139 defects, VASP's r²SCAN levels on the same structures differed by 0.02 eV on average (0.8% of the first layer's HSE06 gap).", "notes": ["None of the other charges that were tried gave HSE06 a deep level in that range. This cell can't show a shallow level.", "In HSE06 the valence band of amorphous Al₂O₃ reaches into the gap of amorphous InGaZnO₄, to 0.45 eV, so a level or a Fermi level under that lies in that band."], "conventions": "Edges, levels and orbitals count from each functional's own valence edge of amorphous InGaZnO₄, where that layer comes nearest to the defect. A formation energy has the Fermi level there, and exchanges atoms with fcc Al and α-Ga. A solid element has its r²SCAN structure, a dense k-mesh, and no spin unless it's Cr, Mn, Fe, Co or Ni. A hybrid's energy for a metal is a doubtful zero, as the program often warned there of an unstable state, and its search lowered Co and Ni by 0.1 to 0.3 eV an atom. Atoms keep their numbers in the clean stack. The near atoms' places count from the defect's centre, with z across the layers. Each is at its periodic image nearest that, so a bond may cross the cell's edge. An IAO charge is an atom's charge in our DFT code's intrinsic atomic orbitals.", "the_site_in_the_clean_stack_in_HSE06": {"atoms": [{"atom": "Ga1", "bonds_angstrom": ["O 1.854", "O 1.862", "O 1.878", "O 1.896"], "bond_angles_degrees": [92.1, 106.9, 107.3, 111.0, 112.9, 123.4], "iao_charge": 0.98}]}, "band_edges_eV": {"HSE06": {"amorphous InGaZnO₄": {"valence": 0.0, "conduction": 2.62}, "amorphous Al₂O₃": {"valence": 0.45, "conduction": 5.89}}, "HISS": {"amorphous InGaZnO₄": {"valence": 0.0, "conduction": 3.55}, "amorphous Al₂O₃": {"valence": 0.39, "conduction": 6.9}}, "TASK": {"amorphous InGaZnO₄": {"valence": 0.0, "conduction": 2.47}, "amorphous Al₂O₃": {"valence": 0.36, "conduction": 6.48}}, "r²SCAN": {"amorphous InGaZnO₄": {"valence": 0.0, "conduction": 1.51}, "amorphous Al₂O₃": {"valence": 0.42, "conduction": 4.8}}}, "lowest held charges as the Fermi level rises through the gap of amorphous InGaZnO₄": {"HSE06": ["0"], "HISS": ["0"], "TASK": ["0"], "r²SCAN": ["0"]}, "charge_states": [{"charge": "0", "formation_energy_eV": {"HSE06": -2.73, "HISS": -2.87, "r²SCAN": -2.79}, "in_HSE06": {"net_spin_moment_mu_B": 0, "atoms": [{"atom": "Al271", "bonds_angstrom": {"O72": 1.763, "O68": 1.793, "O248": 1.798, "O81": 1.807}, "bond_angles_degrees": [95.0, 104.7, 110.6, 110.8, 111.2, 122.9], "iao_charge": 1.16}, {"atom": "In22", "bonds_angstrom": {"O231": 2.045, "O203": 2.089, "O131": 2.149, "O64": 2.19, "O77": 2.197}, "iao_charge": 1.24, "iao_charge_in_the_clean_stack": 1.23}, {"atom": "O65", "bonds_angstrom": {"Ga19": 1.82, "Zn46": 1.978, "In35": 2.301}, "bond_angles_degrees": [98.6, 122.6, 138.7], "iao_charge": -0.97, "iao_charge_in_the_clean_stack": -0.95}, {"atom": "In39", "bonds_angstrom": {"O218": 2.048, "O102": 2.057, "O70": 2.087, "O261": 2.224, "O117": 2.346}, "iao_charge": 1.24, "iao_charge_in_the_clean_stack": 1.25}, {"atom": "O72", "bonds_angstrom": {"Al271": 1.763, "Ga2": 1.864, "In21": 2.448}, "bond_angles_degrees": [113.0, 113.3, 119.9], "iao_charge": -0.86, "iao_charge_in_the_clean_stack": -0.8}], "new_bonds_angstrom": {"In39–O117": 2.35, "O68–Al271": 1.79, "O72–Al271": 1.76, "O81–Al271": 1.81, "O248–Al271": 1.8}, "broken_bonds_angstrom": {"In22–O65": 2.81, "In39–O72": 3.16}, "largest_move_of_a_host_atom_angstrom": {"within 5 Å": 0.54, "beyond": 0.28}, "included_correction_for_periodic_images_eV": -0.01, "near_atoms_angstrom": {"Al271": [0.0, 0.0, 0.0], "O72": [-1.64, -0.33, 0.56], "O68": [0.01, 1.39, -1.13], "O248": [0.88, -1.53, -0.32], "O81": [1.07, 0.51, 1.37], "Zn41": [1.35, -1.67, 1.65], "O265": [-1.22, -1.17, -2.2], "Zn54": [-0.57, -2.72, -1.21], "Zn52": [0.75, 0.89, -2.88], "Ga2": [-1.9, -1.28, 2.14], "In37": [-2.02, 2.23, -1.1], "Zn53": [0.76, 2.27, 2.13], "In24": [3.02, -0.95, -0.97], "Zn60": [1.87, 2.64, -0.83], "O218": [-0.95, 2.83, 1.52], "Ga10": [3.0, 0.96, 1.28], "O90": [-0.42, -2.29, 2.49], "In21": [-3.14, -1.02, -1.24], "O203": [-3.07, 0.86, -2.2], "O102": [-2.15, 0.14, 3.36], "In39": [-2.52, 1.98, 2.52], "O261": [-3.43, 2.17, 0.5], "In35": [3.43, 0.65, -4.48], "O117": [-1.81, 2.79, 4.61], "In22": [-4.38, 1.66, -3.61], "O70": [-3.94, 3.49, 2.76], "O64": [-5.22, 2.68, -1.87], "O77": [-3.06, 1.27, -5.32], "O231": [5.2, 0.19, -3.54], "O131": [-4.75, 3.72, -4.1], "O65": [4.78, 2.06, -5.7], "Ga19": [4.91, 3.84, -5.36], "Zn46": [-5.05, 1.98, -7.29]}}, "change of HSE06's formation energy in a cell of twice the area, eV": 0.0, "higher_forms_without_the_electronic_search": {"r²SCAN": [{"eV_higher": 0.12, "net_spin_moment_mu_B": 0, "new_bonds_angstrom": {"Ga6–O258": 2.12, "In23–O248": 2.26, "In37–O64": 2.44, "In39–O117": 2.25, "Zn52–O265": 2.1, "Zn53–O74": 2.04, "Zn60–O126": 2.02, "O68–Al271": 1.75, "O72–Al271": 1.77, "O81–Al271": 1.76, "O218–Al271": 1.82}, "broken_bonds_angstrom": {"Ga3–O74": 2.62, "In23–O95": 2.96, "In39–O72": 3.04, "Zn52–O126": 2.66, "Zn60–O68": 2.79, "Zn60–O129": 2.8}}, {"eV_higher": 0.92, "net_spin_moment_mu_B": 0, "new_bonds_angstrom": {"In21–O72": 2.25, "In24–O110": 2.35, "O68–Al271": 1.87, "O81–Al271": 2.04, "O91–Al271": 1.9, "O248–Al271": 1.77, "O265–Al271": 2.02}, "broken_bonds_angstrom": {"In24–O248": 3.39, "In35–O91": 3.59}}]}}], "to_add_to_HSE06's_formation_energies_eV": {"with Al from amorphous Al₂O₃ that is in equilibrium with the element O": 7.49}, "charges_tried_and_not_held": {"HSE06": {"−1": "an electron lay in the stack's own empty states, wholly or in part"}, "r²SCAN": {"−1": "an electron lay in the stack's own empty states, wholly or in part"}}, "agreement_of_the_functionals": {"formation_energies_of_one_sign": "1 of 1"}, "run_times": ["r²SCAN relaxation in our DFT code, 9 runs (270 atoms): 71 to 241 s each on 16 vCPUs (AMD EPYC).", "search of the defect's forms with the learned potential PET-MAD, 2 runs (270 atoms): 242 to 389 s each on 16 vCPUs (AMD EPYC).", "r²SCAN single point with a search for lower states in our DFT code, 3 runs (270 atoms): 135 to 216 s each on 16 vCPUs (AMD EPYC).", "r²SCAN rough single points on the proposed forms in our DFT code, 3 runs (270 atoms): 111 to 152 s each on 16 vCPUs (AMD EPYC).", "relaxations with a learned potential, and not DFT, 2 runs (270 atoms): 6 to 21 s each on one shared H100.", "HSE06 relaxation in our DFT code, 3 runs (270 atoms): 19 to 32 s each on one H200.", "HSE06 single point with a search for lower states in our DFT code, 2 runs (270 atoms): 35 to 36 s each on one H200.", "HISS single point with a search for lower states in our DFT code (270 atoms): 52 s on one H200.", "HISS single point with a search for lower states in our DFT code (270 atoms): 63 s on one H100.", "TASK single point with a search for lower states in our DFT code, 2 runs (270 atoms): 129 to 223 s each on 16 vCPUs (AMD EPYC).", "HSE06 relaxation in our DFT code, 2 runs (540 atoms): 555 to 1,503 s each on 60 vCPUs (AMD EPYC, Intel Xeon)."]}